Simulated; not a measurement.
{"formula": "RaV2(P2O7)2", "space_group": "P-1", "property": "band gap", "method": {"name": "HSE06, without phonons or spin–orbit coupling, but for the values that name the coupling", "program": "dft", "known_error": "In our tests on seven magnetic oxides of Ti or V, HSE06's gap was 0.9 to 2.2 eV wider than the measured one."}, "notes": ["The least direct gap is taken within one spin.", "Excitations within a partly filled d shell can absorb light far below this gap.", "That is with the moments along c, and is only an estimate, since a magnet's band edges may be other states in the two methods.", "Coordinates of k are in the reciprocal axes of the conventional cell.", "The remaining notes are on the crystal's structure and ground state.", "Nearly all the compounds of Ra from which the hull is built are copies of like elements' compounds, so a missing competing phase is likelier than usual.", "r²SCAN+U can choose the wrong magnetic order, or give one to a crystal that really has none."], "caution": "The crystal's structure or ground state is in some doubt; see the notes after the results.", "values": {"band_gap_eV": 3.22, "gap_type": "indirect", "valence_top_at": "Γ", "conduction_bottom_at": "zone-boundary point k = (0.5, −0.5, 0)", "least_direct_gap_eV": 3.26, "least_direct_gap_at": "zone-boundary point k = (0.5, 0, −0.5)", "band_gap_with_spin_orbit_eV": 3.22, "sizes_of_the_largest_moments_within_atomic_spheres_μB": {"V": 1.54}}, "structure": {"cell": {"a": 6.192, "b": 6.347, "c": 7.982, "alpha": 96.72, "beta": 100.91, "gamma": 105.45}, "sites": [["Ra", "1a", 0, 0, 0], ["V", "2i", 0.3793, 0.6919, 0.2319], ["P", "2i", 0.1863, 0.4719, 0.8102], ["P", "2i", 0.4844, 0.2456, 0.3346], ["O", "2i", 0.0612, 0.6694, 0.2584], ["O", "2i", 0.2233, 0.6429, 0.9709], ["O", "2i", 0.2579, 0.6065, 0.6622], ["O", "2i", 0.3188, 0.3609, 0.2454], ["O", "2i", 0.334, 0.3144, 0.8397], ["O", "2i", 0.4365, 0.021, 0.2215], ["O", "2i", 0.4796, 0.2344, 0.5208]], "relaxed_in": "r²SCAN+U (U = 1 eV on V)", "starting_structure": "a guess, made by putting other elements into another crystal's structure, with its cell estimated from like compounds, by learned potentials and a fit to DFT's volumes"}, "ground_state": {"method": "r²SCAN+U", "program": "dft", "energy_above_hull_meV_per_atom": 0, "band_gap_eV": 1.54, "band_gap_with_spin_orbit_eV": 1.54, "magnetic_order": "ferromagnetic", "kind_of_order_is_decided_in_this_method": false}, "notes_on_the_results": {"notes": ["Both edges belong to the majority spin.", "Spin–orbit coupling doesn't change the gap in r²SCAN+U on this structure, and so is taken not to change HSE06's.", "The remaining notes are on the crystal's structure and ground state.", "The magnetic order is undecided, since the lowest states are too close to rank with confidence.", "The gap depends on the order: in r²SCAN+U and on the same k-points, another state, with opposed spins and no net moment, has a gap that is 0.18 eV wider."]}, "run_times": {"this_property": ["HSE06 single point with band energies (21 atoms, 30 k-points, bands at 8 k-points, spin-polarised): 47 s on 32 vCPUs (AMD EPYC)."]}}